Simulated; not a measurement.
{"material": "amorphous Al₆₇Ba₂₃Si₁₀ oxide", "family": "silicate glasses and oxynitrides", "design": {"base": "Al", "second": "Si", "second_percent": 10, "third": "Ba", "third_percent": 23, "fourth": null, "fourth_percent": 0, "nitrogen": 0}, "nominal_atomic_percent": {"Al": 27.52, "Ba": 9.45, "O": 58.93, "Si": 4.11}, "method": "One cell of this glass, which learned potentials quenched from the melt and DFT then relaxed. One cell's values scatter about the glass's. Springs kept the hot anions from pairing. So fast a quench leaves more disorder than a real glass has, and the composition may really crystallise or unmix. VASP then calculated the cells in r²SCAN+rVV10 at one k-point, without spin. A cell counts as relaxed if no force is over 0.15 eV/Å. A learned potential proposes how the ions follow a strain or a field, and directions in which it slides are pinned. That can leave one cell's modulus a fifth too high. The moduli are Voigt's averages, an upper bound. Neighbours are counted within 1.32 times the cation's usual distance to its three nearest anions, and their means are over the cations. The mean bond length averages each kind of bond's median. The formation energy is from the elements' crystals and molecules, whose runs had their own cutoff and k-meshes, with no correction. The electrons' responses are plain r²SCAN's. The spectrum is of independent electrons on a finer mesh, with the empty bands raised by HSE06's shift. Tauc's line is fitted where α is 30,000 to 200,000 per cm, and no gap is given where it ends well below the cells' lowest transitions. The index is at 633 nm, from ε∞ in a finite field, with that spectrum's dispersion.", "check_against_measurements": {"summary": "Against measurements on dense films and bulk glasses of oxides and oxynitrides, this method's mean error, and its root-mean-square error in a change, were: density 1% low and 5% (45 cases); Young's modulus 18% low and 21% (29 cases); index 1% high and 3% (34 cases); dielectric constant κ 3% low and 37% (76 cases); Tauc gap 13% low and 23% (31 cases, and 1 with no value). Over amorphous materials of all sorts, they were 1% high and 2% for 50 bond lengths, and 1% high and 13% for 53 coordination numbers. No formation energy or thermal conductivity was compared.", "properties": {"density": {"bar": "met", "least_change_taken_as_resolved": "12%"}, "Young's modulus": {"bar": "missed, with an error in a change of 21% (23% among films), against a bar of 11% and 64% for predicting no change", "least_change_taken_as_resolved": "26%"}, "refractive index": {"bar": "missed, with an error in a change of 4.1% among films, against a bar of 3.5% and 19% for predicting no change", "least_change_taken_as_resolved": "7%"}, "dielectric constant κ": {"bar": "missed, with an error in a change of 37% (45% among films), against a bar of 15% and 90% for predicting no change", "least_change_taken_as_resolved": "45%"}, "Tauc gap": {"bar": "missed, with an error in a change of 23%, against a bar of 9% and 39% for predicting no change", "least_change_taken_as_resolved": "26%"}, "mean bond length": {"bar": "missed, with an error in a change of 2.7% among films, against a bar of 2% and 22% for predicting no change", "least_change_taken_as_resolved": "4%"}, "mean coordination number": {"bar": "missed, with an error in a change of 13% (15% among films), against a bar of 10% and 69% for predicting no change", "least_change_taken_as_resolved": "17%"}}}, "atoms_in_the_cell": {"Al": 28, "Ba": 10, "O": 60, "Si": 4}, "density_g_per_cm3": 3.613, "youngs_modulus_gpa": 69.344, "mean_coordination": 5.048, "mean_bond_length_angstrom": 2.18, "formation_energy_ev_per_atom": -3.231, "bulk_modulus_gpa": 53.072, "shear_modulus_gpa": 27.04, "failures": [], "structure_from_the_learned_potential": {"cubic_cell_side_angstrom": 11.399, "positions_angstrom": {"Al": [[10.914, 6.725, 8.09], [9.582, 1.465, 5.961], [2.311, 6.021, 1.57], [1.452, 8.536, 7.815], [7.769, 7.793, 9.932], [4.82, 3.369, 8.335], [1.168, 6.074, 5.661], [9.634, 6.87, 5.403], [2.727, 10.951, 0.574], [3.622, 3.042, 5.427], [8.74, 6.94, 1.208], [8.43, 9.857, 0.525], [7.681, 1.939, 3.583], [10.02, 9.835, 8.98], [3.786, 9.881, 9.316], [3.138, 1.525, 10.036], [5.181, 5.59, 6.536], [7.243, 3.134, 6.64], [10.162, 2.787, 3.073], [10.029, 0.987, 1.211], [5.544, 9.296, 0.294], [0.576, 3.157, 5.421], [3.97, 5.795, 4.009], [10.937, 5.465, 2.91], [7.049, 5.264, 4.272], [3.463, 8.184, 5.599], [6.147, 8.345, 7.437], [3.356, 8.852, 2.523]], "Ba": [[2.164, 2.691, 2.3], [11.136, 9.189, 3.08], [2.003, 4.666, 9.023], [5.237, 5.837, 0.105], [2.187, 0.433, 6.681], [6.582, 8.693, 3.655], [6.253, 0.257, 7.662], [9.029, 4.206, 9.524], [6.027, 1.53, 0.668], [0.624, 7.722, 11.097]], "O": [[3.636, 5.229, 2.42], [7.192, 3.723, 3.183], [4.002, 8.866, 4.141], [4.878, 8.505, 1.686], [4.076, 4.712, 5.408], [11.221, 6.521, 4.536], [8.213, 8.536, 1.615], [11.281, 1.713, 6.132], [0.945, 5.049, 1.956], [3.927, 2.526, 7.065], [4.019, 10.011, 11.081], [4.467, 2.322, 4.033], [9.579, 4.253, 2.128], [11.22, 1.613, 2.329], [4.902, 7.398, 6.501], [8.439, 6.255, 4.358], [9.739, 6.225, 6.99], [4.113, 2.962, 9.876], [9.791, 10.678, 1.213], [11.122, 8.508, 8.492], [1.158, 11.055, 11.189], [8.86, 10.094, 7.768], [1.098, 4.498, 6.376], [2.379, 8.862, 9.203], [11.153, 5.759, 9.482], [7.32, 7.427, 8.307], [8.631, 6.57, 10.863], [3.621, 0.215, 8.964], [8.624, 1.785, 2.016], [11.102, 11.188, 9.046], [2.072, 7.699, 2.093], [5.64, 6.264, 4.074], [8.917, 11.253, 5.529], [10.346, 6.885, 1.928], [3.368, 1.179, 0.367], [2.538, 10.36, 2.165], [1.127, 6.894, 7.253], [10.505, 1.489, 10.984], [5.18, 9.458, 8.368], [2.086, 2.461, 4.893], [8.945, 9.236, 10.289], [9.17, 2.253, 4.43], [7.053, 9.341, 6.199], [1.417, 1.818, 9.666], [2.282, 9.191, 6.435], [4.673, 5.097, 8.127], [2.634, 6.016, 11.25], [6.809, 10.558, 0.38], [6.387, 0.732, 3.262], [11.209, 3.884, 3.995], [6.729, 4.725, 6.006], [9.531, 8.682, 5.408], [8.776, 2.487, 7.124], [6.705, 1.988, 5.346], [2.657, 6.716, 4.909], [6.241, 8.046, 10.738], [7.506, 5.844, 1.863], [7.42, 3.711, 0.379], [6.483, 2.913, 8.209], [4.812, 0.089, 5.524]], "Si": [[5.45, 1.153, 4.554], [0.329, 0.702, 10.232], [8.642, 9.803, 6.207], [7.958, 4.287, 1.773]]}}, "structure_relaxed_by_dft": {"cubic_cell_side_angstrom": 11.373, "positions_angstrom": {"Al": [[10.864, 6.683, 8.056], [9.579, 1.477, 5.968], [2.343, 5.984, 1.537], [1.428, 8.506, 7.803], [7.757, 7.762, 9.884], [4.83, 3.368, 8.354], [1.153, 6.066, 5.637], [9.61, 6.875, 5.344], [2.691, 10.912, 0.58], [3.631, 3.042, 5.435], [8.692, 6.929, 1.185], [8.388, 9.854, 0.499], [7.684, 1.937, 3.631], [10.0, 9.806, 8.954], [3.754, 9.859, 9.299], [3.128, 1.535, 10.029], [5.186, 5.587, 6.546], [7.267, 3.156, 6.673], [10.138, 2.793, 3.057], [10.003, 0.986, 1.212], [5.532, 9.28, 0.273], [0.585, 3.151, 5.385], [3.962, 5.766, 4.006], [10.919, 5.472, 2.868], [7.027, 5.247, 4.27], [3.448, 8.166, 5.588], [6.116, 8.342, 7.406], [3.356, 8.832, 2.515]], "Ba": [[2.151, 2.705, 2.285], [11.19, 9.171, 3.024], [2.01, 4.635, 8.95], [5.25, 5.752, 11.302], [2.201, 0.429, 6.667], [6.575, 8.646, 3.638], [6.275, 0.255, 7.722], [9.101, 4.033, 9.604], [5.939, 1.537, 0.814], [0.561, 7.589, 11.078]], "O": [[3.611, 5.156, 2.431], [7.173, 3.712, 3.188], [3.985, 8.86, 4.136], [4.881, 8.53, 1.687], [4.079, 4.709, 5.428], [11.201, 6.525, 4.491], [8.151, 8.525, 1.571], [11.283, 1.7, 6.098], [0.916, 5.071, 1.856], [3.904, 2.553, 7.091], [3.99, 9.988, 11.06], [4.5, 2.312, 4.056], [9.548, 4.258, 2.115], [11.2, 1.611, 2.321], [4.879, 7.383, 6.485], [8.418, 6.242, 4.307], [9.719, 6.211, 6.918], [4.116, 2.967, 9.894], [9.756, 10.657, 1.197], [11.075, 8.464, 8.477], [1.119, 11.047, 11.182], [8.857, 10.087, 7.732], [1.084, 4.489, 6.35], [2.348, 8.84, 9.195], [11.124, 5.702, 9.438], [7.295, 7.421, 8.259], [8.62, 6.542, 10.817], [3.605, 0.224, 8.96], [8.622, 1.792, 2.055], [11.063, 11.177, 9.02], [2.095, 7.659, 2.07], [5.624, 6.247, 4.07], [8.881, 11.263, 5.502], [10.298, 6.895, 1.911], [3.33, 1.171, 0.382], [2.489, 10.323, 2.174], [1.11, 6.868, 7.235], [10.457, 1.52, 10.951], [5.142, 9.438, 8.344], [2.105, 2.471, 4.867], [8.911, 9.215, 10.25], [9.175, 2.31, 4.456], [7.024, 9.343, 6.182], [1.406, 1.834, 9.651], [2.244, 9.16, 6.413], [4.697, 5.099, 8.15], [2.669, 5.969, 11.189], [6.777, 10.575, 0.317], [6.414, 0.696, 3.33], [11.227, 3.891, 3.941], [6.73, 4.723, 6.01], [9.499, 8.685, 5.358], [8.802, 2.502, 7.153], [6.724, 1.995, 5.388], [2.647, 6.693, 4.895], [6.234, 8.024, 10.7], [7.455, 5.827, 1.818], [7.379, 3.661, 0.38], [6.491, 2.913, 8.23], [4.807, 0.105, 5.601]], "Si": [[5.468, 1.143, 4.611], [0.314, 0.717, 10.207], [8.613, 9.803, 6.17], [7.921, 4.272, 1.767]]}}, "run_times": ["melt and quench on the learned potential PET-MAD-S 1.6 (with VASP's single points, to correct its pressure), 6 runs (100 to 103 atoms): 5,590 to 9,407 s each on 4 vCPUs (AMD EPYC).", "r²SCAN+rVV10 relaxation in VASP, 6 runs (100 to 103 atoms): 386 to 1,497 s each on 16 vCPUs (AMD EPYC, Intel Xeon).", "r²SCAN response to a field in VASP, 4 runs (100 to 103 atoms): 986 to 1,421 s each on 16 vCPUs (AMD EPYC, Intel Xeon).", "r²SCAN+rVV10 force constants in VASP, 4 runs (100 to 103 atoms): 567 to 692 s each on 16 vCPUs (AMD EPYC, Intel Xeon).", "r²SCAN+rVV10 elastic constants in VASP, 6 runs (100 to 103 atoms): 801 to 1,133 s each on 16 vCPUs (AMD EPYC, Intel Xeon).", "HSE06 levels in VASP, 4 runs (100 to 103 atoms): 134 to 257 s each on 16 vCPUs (AMD EPYC, Intel Xeon).", "r²SCAN optical spectrum in VASP, 4 runs (100 to 103 atoms): 571 to 704 s each on 16 vCPUs (AMD EPYC, Intel Xeon)."]}